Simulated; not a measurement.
{"material": "amorphous B₃₆H₂₉Si₂₈N₇ at 1.835 g/cm³", "family": "covalent amorphous films", "design": {"base": "B", "second": "H", "second_percent": 29, "third": "N", "third_percent": 7, "fourth": "Si", "fourth_percent": 28, "packing": 82}, "nominal_atomic_percent": {"B": 36.0, "H": 29.0, "N": 7.0, "Si": 28.0}, "method": "One cell of this glass, which learned potentials quenched from the melt and DFT then relaxed. One cell's values scatter about the glass's. Springs hindered gas molecules from forming while it was hot, and where there is Si they also hinder any O from bonding to C or H. The density is an input. So fast a quench leaves far more dangling bonds than a real film has, and the composition may really crystallise or unmix. VASP then calculated the cells in r²SCAN+rVV10 at one k-point, without spin. A cell counts as relaxed if no force is over 0.15 eV/Å. A learned potential proposes how the ions follow a strain or a field, and directions in which it slides are pinned. That can leave one cell's modulus a fifth too high. The moduli are Voigt's averages, an upper bound. Neighbours are counted within 0.4 Å of the sum of their covalent radii but not across four-membered rings, and their means are over the atoms other than hydrogen. The mean bond length averages each kind of bond's median, and leaves out bonds to hydrogen. The formation energy is from the elements' crystals and molecules, whose runs had their own cutoff and k-meshes, with no correction. The electrons' responses are plain r²SCAN's. The spectrum is of independent electrons on a finer mesh, with the empty bands raised by HSE06's shift. The index is at 633 nm, from ε∞ in a finite field, with that spectrum's dispersion. A defect's absorption can pull a cell's index below √ε∞.", "check_against_measurements": {"summary": "Against measurements on deposited films, at their measured densities, this method's mean error, and its root-mean-square error in a change, were: Young's modulus 15% high and 31% (9 cases, and 4 with no value); index 31% high and 76% (10 cases, and 7 with no value); dielectric constant κ 4% low and 23% (13 cases, and 1 with no value). Over amorphous materials of all sorts, they were 1% high and 2% for 50 bond lengths, and 1% high and 13% for 53 coordination numbers. The index did no better than predicting no change. No formation energy or thermal conductivity was compared.", "properties": {"Young's modulus": {"bar": "missed, with an error in a change of 31%, against a bar of 22% and 143% for predicting no change", "least_change_taken_as_resolved": "37%"}, "dielectric constant κ": {"bar": "missed, with an error in a change of 23%, against a bar of 15% and 40% for predicting no change", "least_change_taken_as_resolved": "27%"}, "mean bond length": {"bar": "missed, with an error in a change of 2.7% among films, against a bar of 2% and 22% for predicting no change", "least_change_taken_as_resolved": "4%"}, "mean coordination number": {"bar": "missed, with an error in a change of 13% (15% among films), against a bar of 10% and 69% for predicting no change", "least_change_taken_as_resolved": "17%"}}, "failed": {"refractive index": "an error in a change of 76%, against a bar of 3.5% and 18% for predicting no change"}}, "atoms_in_the_cell": {"B": 45, "H": 36, "N": 9, "Si": 35}, "density_g_per_cm3": 1.835, "youngs_modulus_gpa": 70.744, "mean_coordination": 4.742, "mean_bond_length_angstrom": 1.931, "formation_energy_ev_per_atom": 0.018, "pressure_gpa": -0.208, "bulk_modulus_gpa": 47.156, "shear_modulus_gpa": 28.298, "hse06_gap_between_levels_at_gamma_ev": 0.692, "failures": ["It gave no response to a field. Its ε∞ was very uneven or far too large, as a level in the gap can make it, and is left out."], "structure_from_the_learned_potential": {"cubic_cell_side_angstrom": 11.387, "positions_angstrom": {"B": [[10.286, 8.711, 10.242], [7.992, 9.423, 6.817], [3.045, 1.773, 9.773], [7.268, 10.743, 2.134], [3.016, 0.287, 0.907], [10.159, 6.687, 8.02], [9.424, 6.968, 6.496], [3.328, 5.484, 3.745], [1.142, 6.251, 1.858], [2.886, 8.432, 2.577], [9.037, 9.883, 10.047], [10.975, 7.913, 8.898], [3.176, 5.556, 0.767], [7.515, 9.134, 9.587], [2.952, 8.422, 0.783], [4.81, 6.316, 1.335], [10.662, 8.195, 7.08], [4.062, 5.11, 2.239], [1.414, 8.007, 1.473], [1.383, 7.558, 3.124], [2.075, 7.031, 0.19], [1.657, 5.929, 3.584], [1.922, 1.708, 1.02], [7.861, 7.723, 6.422], [0.515, 1.19, 0.078], [2.362, 4.959, 2.332], [9.669, 9.758, 7.114], [1.737, 2.4, 10.831], [9.291, 8.595, 5.927], [3.398, 1.873, 0.095], [4.417, 7.981, 1.587], [8.288, 6.655, 7.83], [1.178, 0.171, 1.266], [9.425, 5.334, 3.321], [10.351, 9.702, 8.76], [7.3, 8.211, 7.995], [7.796, 7.383, 9.445], [4.443, 6.747, 3.047], [8.652, 8.274, 10.655], [8.595, 10.194, 8.387], [3.835, 7.101, 0.156], [9.649, 7.072, 9.737], [3.828, 0.278, 10.746], [2.872, 7.154, 3.888], [5.787, 8.945, 1.769]], "H": [[10.803, 1.686, 0.279], [8.233, 11.325, 8.309], [5.639, 10.122, 4.364], [2.965, 7.642, 5.09], [9.543, 8.827, 4.792], [1.999, 10.658, 0.953], [6.0, 8.041, 7.878], [1.948, 3.856, 2.269], [3.149, 4.656, 11.38], [11.043, 8.948, 11.11], [7.291, 10.182, 6.232], [10.777, 5.67, 7.932], [10.055, 10.88, 6.578], [5.935, 6.079, 1.008], [11.223, 10.533, 8.791], [7.767, 5.577, 7.828], [7.618, 6.303, 2.846], [8.004, 1.015, 4.712], [0.543, 8.135, 3.74], [9.695, 6.111, 5.72], [6.546, 8.47, 2.557], [0.326, 8.24, 6.518], [5.39, 6.967, 3.732], [3.651, 4.852, 4.704], [7.02, 7.403, 5.634], [7.751, 10.037, 2.969], [0.508, 8.737, 1.26], [9.033, 10.836, 10.755], [0.872, 5.456, 4.345], [6.956, 6.685, 9.911], [8.376, 8.05, 0.407], [3.703, 11.383, 1.829], [4.689, 3.967, 2.141], [4.358, 7.164, 10.477], [2.999, 9.524, 3.044], [3.007, 9.413, 0.152]], "N": [[8.177, 3.825, 5.44], [6.211, 10.229, 1.279], [9.449, 2.615, 3.229], [6.149, 9.661, 9.944], [6.795, 0.896, 10.903], [10.141, 0.003, 3.821], [8.068, 5.655, 3.49], [8.449, 2.982, 0.653], [7.768, 0.7, 2.118]], "Si": [[8.279, 4.049, 10.621], [2.98, 11.179, 8.924], [10.164, 5.426, 10.774], [5.06, 2.931, 0.777], [11.121, 2.556, 8.337], [5.676, 1.964, 7.458], [4.81, 11.223, 7.274], [9.734, 3.747, 4.574], [0.974, 0.926, 9.495], [2.933, 8.833, 8.409], [10.833, 0.343, 5.409], [5.719, 10.906, 11.083], [5.206, 9.35, 8.563], [3.641, 2.892, 8.143], [9.779, 3.286, 1.697], [1.462, 7.401, 9.549], [8.799, 1.033, 3.466], [11.355, 2.596, 6.005], [7.192, 1.81, 0.936], [6.71, 1.975, 9.551], [0.342, 11.12, 3.074], [2.32, 2.358, 6.231], [8.843, 2.662, 8.754], [7.623, 3.161, 6.927], [0.692, 3.985, 9.98], [3.067, 1.018, 4.5], [1.526, 1.804, 2.912], [1.478, 10.717, 5.055], [4.432, 10.582, 5.109], [10.628, 5.494, 1.664], [4.594, 5.05, 8.535], [7.006, 4.92, 4.708], [2.863, 9.089, 6.002], [5.917, 4.122, 10.335], [2.392, 5.343, 9.139]]}}, "structure_relaxed_by_dft": {"cubic_cell_side_angstrom": 11.387, "positions_angstrom": {"B": [[10.293, 8.758, 10.235], [7.943, 9.43, 6.762], [3.059, 1.805, 9.846], [7.293, 10.762, 2.122], [3.02, 0.318, 0.976], [10.191, 6.708, 8.024], [9.412, 6.979, 6.532], [3.366, 5.246, 3.432], [1.08, 6.298, 1.816], [2.885, 8.318, 2.718], [9.013, 9.896, 10.046], [10.974, 7.901, 8.93], [3.252, 5.703, 0.511], [7.489, 9.152, 9.657], [2.904, 8.505, 0.949], [4.851, 6.405, 1.154], [10.626, 8.274, 7.126], [4.082, 5.075, 1.9], [1.372, 8.028, 1.624], [1.431, 7.404, 3.239], [2.011, 7.13, 0.268], [1.696, 5.698, 3.369], [1.967, 1.792, 1.132], [7.846, 7.726, 6.439], [0.523, 1.28, 0.207], [2.356, 4.967, 1.928], [9.602, 9.795, 7.101], [1.744, 2.459, 10.903], [9.277, 8.615, 5.923], [3.404, 1.936, 0.168], [4.403, 8.005, 1.641], [8.306, 6.688, 7.874], [1.192, 0.276, 1.406], [9.412, 5.362, 3.294], [10.32, 9.667, 8.716], [7.317, 8.284, 8.029], [7.776, 7.406, 9.486], [4.479, 6.569, 2.89], [8.656, 8.285, 10.68], [8.473, 10.139, 8.377], [3.785, 7.298, 0.123], [9.598, 7.085, 9.723], [3.829, 0.329, 10.834], [2.953, 6.868, 3.87], [5.751, 8.994, 1.866]], "H": [[10.82, 1.858, 0.499], [8.108, 11.276, 8.331], [5.547, 10.071, 4.504], [3.18, 7.126, 5.028], [9.55, 8.827, 4.785], [1.971, 10.735, 1.024], [6.012, 8.143, 7.91], [1.898, 3.944, 1.601], [3.22, 4.89, 10.964], [11.063, 9.03, 11.095], [7.233, 10.197, 6.198], [10.818, 5.692, 7.923], [9.893, 10.979, 6.634], [5.971, 6.205, 0.786], [11.169, 10.518, 8.719], [7.794, 5.612, 7.872], [7.589, 6.331, 2.863], [8.036, 1.076, 4.738], [0.636, 7.901, 3.977], [9.681, 6.123, 5.751], [6.482, 8.555, 2.719], [0.292, 8.338, 6.572], [5.448, 6.676, 3.576], [3.719, 4.469, 4.268], [6.997, 7.332, 5.689], [7.832, 10.03, 2.902], [0.466, 8.777, 1.452], [9.036, 10.875, 10.72], [0.952, 5.069, 4.063], [6.925, 6.7, 9.927], [8.421, 8.069, 0.443], [3.697, 0.013, 1.914], [4.764, 3.979, 1.976], [4.232, 7.5, 10.427], [3.016, 9.362, 3.297], [2.92, 9.536, 0.388]], "N": [[8.183, 3.778, 5.373], [6.213, 10.247, 1.307], [9.513, 2.62, 3.177], [6.125, 9.673, 9.987], [6.846, 0.882, 10.929], [10.165, 0.024, 3.889], [8.059, 5.682, 3.493], [8.442, 2.999, 0.61], [7.772, 0.735, 2.144]], "Si": [[8.24, 4.043, 10.551], [2.905, 11.151, 9.095], [10.13, 5.421, 10.725], [5.072, 2.973, 0.672], [11.171, 2.601, 8.369], [5.747, 1.852, 7.498], [4.645, 11.219, 7.393], [9.77, 3.763, 4.54], [0.965, 0.97, 9.589], [2.84, 8.867, 8.556], [10.825, 0.406, 5.498], [5.718, 10.936, 11.116], [5.103, 9.346, 8.657], [3.706, 2.844, 8.139], [9.828, 3.251, 1.61], [1.429, 7.408, 9.668], [8.828, 1.058, 3.478], [0.006, 2.662, 6.027], [7.185, 1.84, 0.949], [6.824, 1.938, 9.553], [0.409, 11.196, 3.209], [2.382, 2.478, 6.185], [8.883, 2.617, 8.649], [7.744, 2.788, 6.72], [0.721, 4.038, 9.984], [3.073, 0.973, 4.587], [1.581, 1.87, 3.053], [1.436, 10.686, 5.264], [4.324, 10.496, 5.237], [10.597, 5.506, 1.614], [4.642, 5.022, 8.338], [6.989, 4.879, 4.688], [2.744, 9.003, 6.15], [5.917, 4.092, 10.205], [2.536, 5.398, 9.334]]}}, "run_times": ["melt and quenches on learned NEPs in LAMMPS, and an anneal on PET-MAD-S 1.6, 6 runs (125 atoms): 6,058 to 9,305 s each on 4 vCPUs (AMD EPYC).", "r²SCAN+rVV10 relaxation in VASP, 6 runs (125 atoms): 591 to 1,704 s each on 16 vCPUs (AMD EPYC, Intel Xeon).", "r²SCAN response to a field in VASP, 4 runs (125 atoms): 1,453 to 2,089 s each on 16 vCPUs (AMD EPYC, Intel Xeon).", "r²SCAN response to a field in VASP (again, by damped steps, as the Born charges had missed their sum rule), 2 runs (125 atoms): 6,095 to 10,721 s each on 16 vCPUs (AMD EPYC).", "r²SCAN+rVV10 force constants in VASP, 4 runs (125 atoms): 660 to 1,302 s each on 16 vCPUs (AMD EPYC, Intel Xeon).", "r²SCAN+rVV10 elastic constants in VASP, 6 runs (125 atoms): 648 to 1,901 s each on 16 vCPUs (AMD EPYC, Intel Xeon).", "HSE06 levels in VASP, 4 runs (125 atoms): 99 to 121 s each on 16 vCPUs (AMD EPYC, Intel Xeon).", "r²SCAN optical spectrum in VASP, 4 runs (125 atoms): 362 to 688 s each on 16 vCPUs (AMD EPYC, Intel Xeon)."]}